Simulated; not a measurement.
{"formula": "C16H18OS", "space_group": "P-1", "property": "effective masses", "method": {"name": "r²SCAN+rVV10 without spin–orbit coupling or phonons, as the bare bands' conductivity masses, averaged over each edge's carriers at 300 K", "program": "The DFT code and BoltzTraP2 26.3.1"}, "notes": ["A carrier's mass is the harmonic mean over directions.", "The distance to the next band is the least at one k-point, among the states within 0.1 eV of the edge.", "A density-of-states mass gives the effective density of states at 300 K, and can lie under the conductivity mass where a band isn't parabolic.", "Values are capped at 50 mₑ. A heavier mass is only rough, and the interpolation's noise can make it far too light.", "Coordinates of k are in the reciprocal axes of the conventional cell.", "The remaining notes are on the crystal's structure and ground state.", "In a crystal of molecules, the gap in r²SCAN+rVV10 was typically 35 to 45% narrower than by G₀W₀ in our tests."], "values": {"electron_mass_mₑ": 10, "electron_masses_by_direction_mₑ": {"at 4° from a": 4.1, "at 16° from the normal to the ac plane": 34, "at 15° from c": "over 50"}, "electron_density_of_states_mass_mₑ": 9.3, "effective_density_of_conduction_states_at_300_K_per_cm3": 7.1e+20, "conduction_bottom_at": "zone-boundary point k = (0.5, 0.5, 0)", "distance_to_the_next_conduction_band_eV": 0.0, "hole_mass_mₑ": 6.2, "hole_masses_by_direction_mₑ": {"at 28° from [110]": 3.5, "at 20° from [1−10]": 5.9, "at 14° from c": 30}, "hole_density_of_states_mass_mₑ": 5.0, "effective_density_of_valence_states_at_300_K_per_cm3": 2.8e+20, "valence_top_at": "zone-boundary point k = (0.5, 0.5, 0.5)", "distance_to_the_next_valence_band_eV": 0.0}, "structure": {"cell": {"a": 5.56, "b": 9.981, "c": 11.655, "alpha": 82.49, "beta": 86.16, "gamma": 77.99}, "sites": [["C", "2i", 0.0003, 0.2309, 0.042], ["C", "2i", 0.0383, 0.1564, 0.7058], ["C", "2i", 0.0604, 0.2904, 0.5085], ["C", "2i", 0.0539, 0.9397, 0.2159], ["C", "2i", 0.0414, 0.8126, 0.4072], ["C", "2i", 0.1109, 0.3443, 0.0829], ["C", "2i", 0.2268, 0.2639, 0.1971], ["C", "2i", 0.2309, 0.0074, 0.247], ["C", "2i", 0.2189, 0.8801, 0.4388], ["C", "2i", 0.2507, 0.1299, 0.0364], ["C", "2i", 0.3302, 0.1152, 0.1648], ["C", "2i", 0.3206, 0.3507, 0.9939], ["C", "2i", 0.3134, 0.9749, 0.3598], ["C", "2i", 0.403, 0.223, 0.966], ["C", "2i", 0.4094, 0.3314, 0.246], ["C", "2i", 0.4527, 0.4484, 0.6781], ["H", "2i", -0.014, 0.4411, 0.0959], ["H", "2i", 0.0598, 0.3844, 0.5473], ["H", "2i", 0.0135, 0.0388, 0.8709], ["H", "2i", 0.0468, 0.6819, 0.5691], ["H", "2i", 0.0789, 0.737, 0.0429], ["H", "2i", 0.0768, 0.261, 0.2626], ["H", "2i", 0.1341, 0.805, 0.8954], ["H", "2i", 0.1746, 0.2079, 0.7335], ["H", "2i", 0.2515, 0.2493, 0.482], ["H", "2i", 0.2565, 0.0313, 0.0047], ["H", "2i", 0.282, 0.8576, 0.5267], ["H", "2i", 0.2851, 0.4616, 0.7331], ["H", "2i", 0.3995, 0.4404, 0.9652], ["H", "2i", 0.4538, 0.0249, 0.3856], ["H", "2i", 0.4214, 0.515, 0.5965], ["H", "2i", 0.5308, 0.0926, 0.1689], ["H", "2i", 0.4389, 0.8115, 0.09], ["H", "2i", 0.51, 0.3409, 0.6623], ["O", "2i", 0.3917, 0.7278, 0.7181], ["S", "2i", 0.2987, 0.5114, 0.2506]], "relaxed_in": "r²SCAN+rVV10", "starting_structure": "a measured one from the Crystallography Open Database"}, "ground_state": {"method": "r²SCAN+rVV10", "program": "dft", "energy_above_hull_meV_per_atom": 151, "magnetic_order": "none"}, "notes_on_the_results": {"notes": ["Electrons, whose edge lies at the zone-boundary point k = (0.5, 0.5, 0): 4.09 mₑ at 4° from a, 33.7 at 16° from the normal to the ac plane and 74 at 15° from c, with a harmonic mean of 10.4. Their density-of-states mass, with all bands and valleys, is 9.26 mₑ. At the edge's own wavevector, the next band lies 0.03 eV higher. Among the states within 0.1 eV of the edge, that vertical distance falls to zero.", "The remaining notes are on the crystal's structure and ground state.", "Its volume ends 9% smaller than in the measured structure from which it began. The calculation leaves out thermal and zero-point expansion."], "on_the_method": {"known_error": "We have no test on crystals of molecules or on bands as narrow as its electrons' and holes', whose masses depend strongly on the functional, and whose real carriers often hop as small polarons."}}, "run_times": {"this_property": ["r²SCAN+rVV10 single point with band energies, 5 runs (72 atoms, 16 k-points): from 16 s (bands at 20 k-points) to 1.8 min (bands at 320 k-points) on 16 vCPUs (Intel Xeon), summing to 4.4 min.", "BoltzTraP2, band interpolation and Boltzmann transport (72 atoms, 7 bands, 269 irreducible k-points): 4 s on 4 vCPUs (AMD EPYC).", "Together these used 71 vCPU-minutes."]}}